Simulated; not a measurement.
{"formula": "Y2AgGa3", "space_group": "Fmmm", "property": "Bader charges", "method": {"name": "r²SCAN, with Bader's analysis of the density", "program": "our DFT code", "known_error": "In our tests on over 100 crystals, our DFT code's and VASP's mean charges of an element differed by 0.01 e in the median, and by about 0.3 e at most, in perchlorates, where our DFT code's match a calculation with all the electrons."}, "notes": ["Sites are numbered by element in the order of the structure's list, and are given only where an element's atoms differ by 0.05 e or more.", "A Bader charge is not an oxidation state: in a salt it's usually smaller, and in an alloy it also counts how the atoms share the space.", "Our own script averages the atoms' charges, and gives any maximum of the density on a bond between two like atoms of a non-metal or metalloid to those atoms.", "Electrons between the atoms, as in an electride, count as an atom's unless the density has a maximum there."], "values": {"mean_charges_e": {"Y": 1.65, "Ag": -0.98, "Ga": -0.77}, "charges_of_unlike_sites_e": {"Y1": 1.68, "Y2": 1.63}, "mean_basin_volumes_Å3": {"Y": 16.4, "Ag": 24.2, "Ga": 22.7}}, "structure": {"cell": {"a": 7.438, "b": 8.808, "c": 15.277}, "sites": [["Y", "8f", 0.25, 0.25, 0.25], ["Y", "8g", 0.2448, 0, 0], ["Ag", "8i", 0, 0, 0.1678], ["Ga", "8i", 0, 0, 0.3362], ["Ga", "16m", 0, 0.2459, 0.4176]], "relaxed_in": "r²SCAN", "starting_structure": "a calculated one from the Alexandria database"}, "ground_state": {"method": "r²SCAN", "program": "our DFT code", "energy_above_hull_meV_per_atom": 18, "magnetic_order": "none"}, "run_times": {"this_property": ["Our DFT code, r²SCAN single point with Bader charges (12 atoms, 400 k-points): 27 s on 16 vCPUs (Intel Xeon)."]}}